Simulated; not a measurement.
{"formula": "K2PbUBr8", "space_group": "P2/m", "property": "Bader charges", "method": {"name": "r²SCAN+U (U = 1 eV on uranium), with Bader's analysis of the density", "program": "our DFT code", "known_error": "In our tests on over 100 crystals, our DFT code's and VASP's mean charges of an element differed by 0.01 e in the median, and by about 0.3 e at most, in perchlorates, where our DFT code's match a calculation with all the electrons."}, "notes": ["Sites are numbered by element in the order of the structure's list, and are given only where an element's atoms differ by 0.05 e or more.", "A Bader charge is not an oxidation state: in a salt it's usually smaller, and in an alloy it also counts how the atoms share the space.", "Our own script averages the atoms' charges, and gives any maximum of the density on a bond between two like atoms of a non-metal or metalloid to those atoms.", "The values leave out spin–orbit coupling.", "The remaining notes are on the crystal's structure and ground state.", "The ground state's moments on uranium are the spins alone, without the orbital moments that spin–orbit coupling brings. The real moments on uranium, and their order, may be quite different, or they may vanish.", "In our tests on UO₂, CeO₂ and CeF₃, the gap in r²SCAN+U was about 1 to 3 eV too narrow (against the measured gaps in Chen and Kaltsoyannis, J. Phys. Chem. C 126, 11426, 2022; Lukens et al., Chemical Science, 2023; and Itoh et al., Journal of Luminescence, 2009).", "r²SCAN+U can choose the wrong magnetic order, or give one to a crystal that really has none."], "caution": "The crystal's structure or ground state is in some doubt; see the notes after the results.", "values": {"mean_charges_e": {"K": 0.86, "Pb": 1.24, "U": 2.28, "Br": -0.65}, "charges_of_unlike_sites_e": {"Br1": -0.73, "Br2": -0.67, "Br3": -0.61}, "mean_basin_volumes_Å3": {"K": 22.7, "Pb": 26.8, "U": 20.3, "Br": 44.6}}, "structure": {"cell": {"a": 6.834, "b": 9.098, "c": 7.667, "beta": 91.7}, "sites": [["K", "2i", 0, 0.2481, 0], ["Pb", "1g", 0.5, 0, 0.5], ["U", "1h", 0.5, 0.5, 0.5], ["Br", "2m", 0.2535, 0, 0.1839], ["Br", "2n", 0.2754, 0.5, 0.1901], ["Br", "4o", 0.2666, 0.2751, 0.6324]], "relaxed_in": "r²SCAN+U (U = 1 eV on uranium)", "starting_structure": "a calculated one from the Alexandria database"}, "ground_state": {"method": "r²SCAN+U", "program": "our DFT code", "energy_above_hull_meV_per_atom": 64, "magnetic_order": "ferromagnetic", "kind_of_order_is_decided_in_this_method": false}, "notes_on_the_results": {"notes": ["The basins leave out 6% of the cell, where the density is under 0.001 electrons per bohr³.", "The remaining notes are on the crystal's structure and ground state.", "The magnetic order is undecided, since the lowest states are too close to rank with confidence."]}, "run_times": {"this_property": ["Our DFT code, r²SCAN+U single point with Bader charges (12 atoms, 96 k-points, spin-polarised): 60 s on 16 vCPUs (Intel Xeon)."]}}